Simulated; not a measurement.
{"formula": "Sc3TiCo8", "space_group": "R3m", "property": "plasma frequency and Fermi velocity", "method": {"name": "r²SCAN", "program": "The DFT code and BoltzTraP2 26.3.1", "known_error": "In our tests on 28 metals, its plasma frequencies missed the measured ones by 13% in the median and were mostly too high, most of all in the magnets Fe and FeSn, at 1.7 and 2.6 times the measured."}, "notes": ["BoltzTraP2 interpolated the bands from 1030 irreducible k-points. The sums over the Fermi surface are at 300 K, without spin–orbit coupling. The plasma frequency is Drude's, unscreened. All electrons are taken to have one mean free path λ, which isn't calculated. Correlations that make electrons heavier are left out.", "These are the figures of the magnetic order that is given, and can change much with that order.", "The remaining notes are on the crystal's structure and ground state.", "r²SCAN puts the magnetic metals Cr, Fe and Co too low in energy beside many of their compounds, so one that has been made can seem unstable, most of all where that element is among its competing phases.", "r²SCAN can give a metal moments that are too large, or that the real one lacks, and can choose the wrong order."], "values": {"plasma_frequency_eV": 3.18, "rms_fermi_velocity_1e5_m_per_s": 2.26, "resistivity_times_mean_free_path_1e-16_ohm_m2": 13.2, "lowest_plasma_frequency_eV": 2.97, "highest_plasma_frequency_eV": 3.27, "resistivity_times_mean_free_path_along_best_axis_1e-16_ohm_m2": 12.4, "resistivity_times_mean_free_path_along_worst_axis_1e-16_ohm_m2": 14.9, "spin_polarisation_of_current_percent": 32}, "structure": {"cell": {"a": 4.84, "c": 23.693}, "sites": [["Sc", "3a", 0, 0, 0], ["Sc", "3a", 0, 0, 0.1259], ["Sc", "3a", 0, 0, 0.5017], ["Ti", "3a", 0, 0, 0.6258], ["Co", "3a", 0, 0, 0.3133], ["Co", "3a", 0, 0, 0.8131], ["Co", "9b", 0.1656, 0.8344, 0.8979], ["Co", "9b", 0.1676, 0.8324, 0.3953]], "relaxed_in": "r²SCAN", "starting_structure": "a calculated one from the Alexandria database"}, "ground_state": {"method": "r²SCAN", "program": "dft", "energy_above_hull_meV_per_atom": 21, "magnetic_order": "ferrimagnetic"}, "notes_on_the_results": {"notes": ["The plasma frequency is 3.27 eV in the ab plane and 2.97 along c, with a root mean square of 3.18.", "The resistivity times λ is 12.4 × 10⁻¹⁶ Ω m² in the ab plane and 14.9 along c, with a harmonic mean of 13.2.", "The mean plasma frequency is 2.58 eV for the majority spin and 1.85 eV for the minority spin, which add in squares. In these sums the two spins have 0.28 and 0.73 states per eV and atom, with root-mean-square velocities of 3.46 and 1.55 × 10⁵ m/s. With one relaxation time, the current's spin polarisation is 32%, in favour of the majority spin."]}, "run_times": {"this_property": ["r²SCAN single point with band energies, 9 runs (12 atoms, 500 k-points, spin-polarised): from 26 s (bands at 58 k-points) to 65 s (bands at 320 k-points) on 16 vCPUs (AMD EPYC), summing to 8.0 min.", "BoltzTraP2, band interpolation and Boltzmann transport, 4 runs (12 atoms, 21 bands): from 7 s (58 irreducible k-points) to 15 s (1,030 irreducible k-points) on 4 vCPUs (AMD EPYC), summing to 39 s.", "Together these used 2.2 vCPU-hours."]}}